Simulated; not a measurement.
{"formula": "VOCl", "space_group": "Pmmn", "property": "Bader charges", "method": {"name": "r²SCAN+U+rVV10 (U = 1 eV on V), with Bader's analysis of the density", "program": "our DFT code", "known_error": "In our tests on over 100 crystals, our DFT code's and VASP's mean charges of an element differed by 0.01 e in the median, and by about 0.3 e at most, in perchlorates, where our DFT code's match a calculation with all the electrons."}, "notes": ["A Bader charge is not an oxidation state: in a salt it's usually smaller, and in an alloy it also counts how the atoms share the space.", "Our own script averages the atoms' charges, and gives any maximum of the density on a bond between two like atoms of a non-metal or metalloid to those atoms.", "The remaining notes are on the crystal's structure and ground state.", "In our tests on oxides, the gap in r²SCAN with a U missed measured ones by 0.5 eV on average, and was about as often too wide as too narrow.", "r²SCAN+U+rVV10 can choose the wrong magnetic order, or give one to a crystal that really has none."], "caution": "The crystal's structure or ground state is in some doubt; see the notes after the results.", "structure": {"origin_choice": 2, "cell": {"a": 3.31, "b": 3.753, "c": 7.917}, "sites": [["V", "2a", 0.25, 0.25, 0.1166], ["O", "2b", 0.25, 0.75, 0.0457], ["Cl", "2b", 0.25, 0.75, 0.6687]], "relaxed_in": "r²SCAN+U+rVV10 (U = 1 eV on V)", "starting_structure": "a measured one from the Crystallography Open Database"}, "values": {"mean_charges_e": {"V": 1.9, "O": -1.27, "Cl": -0.63}, "mean_basin_volumes_Å3": {"V": 8.5, "O": 12.1, "Cl": 28.6}}, "ground_state": {"method": "r²SCAN+U+rVV10", "program": "our DFT code", "energy_above_hull_meV_per_atom": 0, "magnetic_order": "antiferromagnetic"}, "notes_on_the_results": {"notes": ["The remaining notes are on the crystal's structure and ground state.", "In its magnetic order, a distortion strains the crystal by up to 0.3%, which is averaged out in the structure that is given."]}, "run_times": {"this_property": ["Our DFT code, r²SCAN+U+rVV10 single point with Bader charges (12 atoms, 192 k-points, spin-polarised): 27 s on 16 vCPUs (AMD EPYC)."]}}